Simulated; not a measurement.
{"material": "amorphous SiO₂/largely crystalline HfO₂ with an oxide layer of Pm", "family": "dipole layers between amorphous silica and largely crystalline hafnia", "design": {"dopant": "Pm", "codopant": null, "share": 50}, "added_cations_1e14_per_cm2": {"Pm": 7.26}, "method": "Learned potentials made this structure. NEP89 quenched the two films, and PET-MAD relaxed them, and then, with every mass set to 25 u, melted the middle of the stack at 5000 K, held it at 3200 K for 4.5 ps, cooled it to 1400 K in 9 ps and then to 100 K, and relaxed it. r²SCAN in our DFT code at 500 eV (PAW, Γ point, dipole correction) then relaxed it for up to 12 steps, towards 0.12 eV/Å. Atoms tagged 0 stayed where the potentials put them, and those tagged 2 moved as one body. The undoped stacks' and crystalline oxides' values were calculated beforehand in our DFT code, with the same PAW files. A threshold shift is the vacuum step of a blank, which is the same stack with a layer of HfO₂, less this stack's. The learned potential is poor for open 4f shells, so it melted La in place of Pm, and only the DFT relaxation tells the two apart. There Pm is trivalent, with its 4f electrons held in the core, so their levels are left out of the gap.", "check_against_measurements": "This method missed its check: for six elements, differences between mean shifts were 0.32 V off, where 0.25 was allowed and predicting no change gives 0.44. That supports a large change's direction, and not its size. The other quantities are unchecked. No measured shift was compared for Pm.", "limits": "There is no silicon channel, gate metal or fixed charge, and the layer was put at the interface by hand. The potentials have no explicit long-range electrostatics. PET-MAD's energies favour large dipoles more than r²SCAN's do, so it probably exaggerates differences between layers. The slab's free faces can set its gap. The melt's height is fixed by an assumed volume for each oxide, which the added thickness mostly repeats.", "note": "This is one small glass. Its step scatters from glass to glass by 0.6 to 1.2 V, depending on the layer, so only the mean of many is a prediction. A state's shares are as our DFT code divides it among the atoms, and another division would give other shares.", "caution": "Some of these results are doubtful; see the notes after them.", "zero_of_the_shifts": "The blank only adds HfO₂ to HfO₂, which should shift nothing, yet its vacuum step lies 0.26 ± 0.05 V from that of the stack with no layer, for an unknown cause. So the zero of these shifts is unsure by about that much, and those from the blank were mostly more negative than the measured ones.", "threshold_shift_of_all_cells_V": {"mean": -0.532, "standard_error": 0.08, "cells": 127, "mean_from_the_stack_with_no_layer": -0.267}, "r2SCAN": {"vacuum_step_hafnia_less_silica_eV": -1.545, "slab_gap_eV": 4.146, "highest_filled_state_shares": {"Si": 0.04, "O": 0.95, "Hf": 0.0, "Pm": 0.01}, "lowest_empty_state_shares": {"Si": 0.0, "O": 0.4, "Hf": 0.58, "Pm": 0.01}, "threshold_shift_V": 0.924, "largest_force_left_eV_per_angstrom": 0.429, "dopants": {"Pm": {"effective_coordination_number": 5.4, "oxygen_bond_angstrom": 2.362, "share_of_its_oxygens_on_Si": 0.56, "share_of_its_oxygens_on_Hf": 0.47}}, "Si_O_Si_bridges": 40, "oxygens_on_one_Si": 16, "O_O_bonds": 0}, "structure_from_the_learned_potentials": {"cell_angstrom": [10.5, 10.5, 30.0], "elements": "Si O O Si Si O O O O Si O O O Si O Si O Si O O O O Si O Si Si Si Si O O Si O O O Si Si Si Si O O O O Si O O O Si O O O O O O O O Si O O O O O O O O O Si O Si O Si O Si O O O Hf O O Hf O Hf Hf Hf O O Hf Hf O Hf O O O Hf O Hf O O O O O Hf Hf O O Hf O Hf O O O O O O Hf Hf O O Hf O O O O O Hf O Hf O O O Hf O Hf O O O Hf Hf O O Hf O O O O O Pm Pm O O O Pm O O O O Pm Pm O O O Pm O Pm Pm", "tags": "01111010111010101101110001110011001101001000010100111111110111100010000121221121212121122221121111212221221111211112212212112222221221121211212111111111111111111111", "positions_angstrom": [[6.169, 8.598, 8.713], [2.458, 8.584, 13.491], [9.852, 3.218, 9.784], [9.581, 9.958, 11.199], [6.906, 4.758, 12.336], [3.147, 6.063, 6.954], [1.95, 4.91, 11.087], [7.966, 6.501, 6.211], [5.431, 7.831, 9.957], [0.969, 8.412, 12.803], [3.616, 3.356, 12.067], [3.481, 0.656, 8.374], [5.894, 3.666, 13.026], [1.668, 5.991, 7.644], [8.064, 6.978, 15.526], [1.436, 3.488, 6.345], [5.006, 7.474, 14.24], [0.762, 9.76, 16.311], [7.749, 8.847, 8.905], [1.809, 8.509, 16.472], [5.248, 1.098, 10.39], [3.845, 7.206, 11.864], [9.06, 3.06, 6.691], [9.16, 4.525, 7.335], [2.323, 1.757, 8.562], [9.507, 4.121, 11.059], [2.684, 5.183, 15.705], [1.159, 6.215, 10.571], [2.502, 4.258, 5.332], [5.231, 5.897, 5.554], [8.74, 7.812, 9.672], [7.855, 4.117, 11.202], [0.892, 1.212, 9.083], [1.892, 6.64, 9.124], [4.892, 6.579, 10.829], [4.328, 3.417, 13.518], [6.396, 6.218, 6.698], [4.041, 8.216, 13.152], [6.425, 4.864, 7.635], [9.197, 1.808, 7.724], [7.722, 5.383, 13.563], [5.918, 7.503, 7.554], [6.14, 3.351, 7.058], [2.119, 2.193, 7.009], [5.834, 2.175, 8.128], [2.926, 2.937, 9.543], [3.899, 4.96, 5.982], [5.774, 3.72, 16.506], [10.445, 3.09, 5.75], [4.702, 3.563, 6.309], [6.058, 6.003, 11.793], [4.948, 9.518, 12.755], [10.141, 5.594, 10.728], [10.028, 3.52, 12.467], [4.32, 5.198, 10.13], [3.24, 4.072, 10.652], [4.362, 1.98, 14.212], [9.213, 0.825, 10.378], [7.493, 2.953, 6.176], [3.793, 4.551, 14.604], [8.122, 7.323, 11.052], [9.932, 8.845, 10.085], [1.418, 5.762, 14.991], [9.209, 6.753, 8.542], [0.376, 6.528, 6.724], [5.028, 0.92, 8.792], [0.421, 9.918, 12.175], [9.854, 1.72, 9.207], [5.696, 10.062, 8.292], [9.309, 6.097, 7.094], [1.32, 4.409, 7.705], [2.512, 7.438, 17.448], [7.442, 10.158, 22.85], [9.201, 4.186, 16.668], [2.188, 2.423, 24.616], [5.692, 3.794, 23.14], [9.249, 6.42, 19.991], [0.407, 8.778, 19.057], [3.944, 6.378, 24.243], [2.294, 8.822, 20.963], [2.191, 3.793, 23.143], [0.091, 2.827, 17.004], [9.191, 9.044, 23.143], [5.685, 3.578, 20.982], [5.694, 5.232, 24.667], [7.335, 2.248, 20.521], [0.383, 7.484, 20.567], [7.44, 7.632, 22.659], [0.444, 6.379, 24.243], [0.439, 7.631, 22.659], [9.191, 7.674, 24.616], [5.6, 8.688, 20.831], [1.981, 10.204, 19.389], [5.693, 10.483, 24.666], [2.348, 4.776, 19.149], [3.68, 0.721, 18.777], [0.089, 0.693, 19.75], [9.174, 3.159, 20.993], [2.188, 7.673, 24.618], [10.207, 7.726, 13.554], [2.191, 9.043, 23.144], [7.443, 6.379, 24.242], [3.936, 7.631, 22.66], [7.829, 0.602, 19.514], [0.442, 1.13, 24.241], [0.441, 10.157, 22.853], [0.52, 2.412, 20.604], [7.151, 3.246, 18.797], [2.23, 1.103, 20.829], [2.382, 4.053, 16.865], [0.438, 2.381, 22.657], [2.078, 6.262, 20.614], [0.739, 3.456, 18.853], [7.401, 2.482, 16.666], [7.576, 7.527, 20.509], [9.191, 10.482, 24.666], [3.935, 2.381, 22.657], [5.79, 4.78, 19.159], [0.443, 4.908, 22.854], [2.192, 10.482, 24.667], [2.235, 3.639, 20.954], [5.689, 2.424, 24.612], [0.496, 2.866, 15.099], [3.949, 7.339, 20.516], [2.194, 5.231, 24.668], [3.942, 1.13, 24.241], [9.189, 2.424, 24.612], [3.942, 4.907, 22.853], [5.689, 7.674, 24.615], [9.192, 3.795, 23.141], [6.062, 1.034, 16.993], [7.442, 1.13, 24.239], [3.941, 10.157, 22.853], [7.856, 8.585, 18.75], [1.266, 0.406, 17.42], [5.691, 9.045, 23.142], [3.966, 2.126, 20.517], [7.437, 2.383, 22.656], [4.043, 5.906, 19.039], [9.322, 10.161, 18.561], [9.193, 5.233, 24.666], [1.414, 6.393, 18.089], [7.442, 4.91, 22.851], [3.335, 8.345, 18.603], [1.265, 7.495, 11.492], [5.785, 10.059, 18.848], [5.97, 0.912, 12.422], [0.724, 10.425, 14.881], [9.176, 1.462, 17.352], [9.194, 8.747, 21.108], [7.763, 7.854, 13.211], [5.97, 6.224, 20.59], [4.008, 3.411, 18.92], [8.34, 10.028, 12.288], [7.925, 2.051, 14.803], [9.099, 6.779, 17.458], [9.886, 1.329, 13.77], [6.838, 6.016, 17.962], [9.759, 9.239, 16.757], [5.609, 1.048, 20.627], [9.959, 5.011, 14.321], [3.471, 6.447, 16.483], [4.011, 2.134, 16.676], [6.001, 5.959, 15.705]]}, "structure_after_r2SCAN": {"cell_angstrom": [10.5, 10.5, 30.0], "elements": "Si O O Si Si O O O O Si O O O Si O Si O Si O O O O Si O Si Si Si Si O O Si O O O Si Si Si Si O O O O Si O O O Si O O O O O O O O Si O O O O O O O O O Si O Si O Si O Si O O O Hf O O Hf O Hf Hf Hf O O Hf Hf O Hf O O O Hf O Hf O O O O O Hf Hf O O Hf O Hf O O O O O O Hf Hf O O Hf O O O O O Hf O Hf O O O Hf O Hf O O O Hf Hf O O Hf O O O O O Pm Pm O O O Pm O O O O Pm Pm O O O Pm O Pm Pm", "tags": "01111010111010101101110001110011001101001000010100111111110111100010000121221121212121122221121111212221221111211112212212112222221221121211212111111111111111111111", "positions_angstrom": [[6.169, 8.598, 8.713], [2.676, 8.762, 13.316], [9.937, 3.247, 9.698], [9.565, 9.964, 11.214], [7.081, 4.785, 12.273], [3.147, 6.063, 6.954], [2.073, 4.978, 11.145], [7.966, 6.501, 6.211], [5.488, 7.791, 9.953], [1.125, 8.489, 12.784], [3.728, 3.339, 12.037], [3.481, 0.656, 8.374], [6.155, 3.511, 12.76], [1.668, 5.991, 7.644], [7.956, 7.483, 15.241], [1.436, 3.488, 6.345], [5.161, 7.444, 14.101], [1.27, 9.859, 16.015], [7.749, 8.847, 8.905], [2.227, 8.522, 16.129], [5.298, 1.091, 10.384], [3.905, 7.182, 11.804], [9.06, 3.06, 6.691], [9.16, 4.525, 7.335], [2.323, 1.757, 8.562], [9.616, 4.161, 10.96], [3.087, 5.226, 15.409], [1.268, 6.268, 10.592], [2.502, 4.258, 5.332], [5.231, 5.897, 5.554], [8.758, 7.824, 9.668], [7.989, 4.26, 11.06], [0.892, 1.212, 9.083], [1.892, 6.64, 9.124], [4.956, 6.524, 10.797], [4.625, 3.352, 13.375], [6.396, 6.218, 6.698], [4.21, 8.231, 13.034], [6.425, 4.864, 7.635], [9.197, 1.808, 7.724], [7.827, 5.427, 13.549], [5.918, 7.503, 7.554], [6.14, 3.351, 7.058], [2.119, 2.193, 7.009], [5.834, 2.175, 8.128], [2.907, 2.945, 9.551], [3.899, 4.96, 5.982], [6.227, 3.725, 16.25], [10.445, 3.09, 5.75], [4.702, 3.563, 6.309], [6.106, 5.984, 11.811], [5.329, 9.394, 12.631], [10.26, 5.647, 10.754], [10.127, 3.56, 12.36], [4.395, 5.158, 10.083], [3.3, 4.066, 10.647], [4.675, 1.933, 14.112], [9.229, 0.879, 10.434], [7.493, 2.953, 6.176], [4.286, 4.562, 14.444], [8.185, 7.3, 11.047], [9.929, 8.89, 10.07], [1.914, 5.803, 14.563], [9.209, 6.753, 8.542], [0.376, 6.528, 6.724], [5.028, 0.92, 8.792], [0.402, 9.944, 12.189], [9.854, 1.72, 9.207], [5.696, 10.062, 8.292], [9.309, 6.097, 7.094], [1.32, 4.409, 7.705], [2.936, 7.519, 17.173], [8.006, 10.222, 22.542], [9.821, 4.946, 16.221], [2.753, 2.486, 24.307], [6.257, 3.857, 22.832], [9.731, 6.559, 19.541], [0.908, 8.914, 18.768], [4.508, 6.441, 23.935], [2.868, 8.908, 20.659], [2.756, 3.856, 22.834], [0.504, 3.46, 16.646], [9.756, 9.108, 22.835], [6.236, 3.667, 20.675], [6.259, 5.296, 24.358], [7.896, 2.397, 20.203], [0.869, 7.543, 20.18], [8.005, 7.696, 22.35], [1.008, 6.443, 23.935], [1.004, 7.695, 22.35], [9.756, 7.737, 24.308], [6.127, 8.774, 20.503], [2.517, 10.29, 19.111], [6.258, 10.546, 24.358], [2.865, 4.895, 18.911], [4.252, 0.802, 18.509], [0.619, 0.799, 19.514], [9.727, 3.274, 20.7], [2.753, 7.736, 24.31], [10.514, 7.686, 13.635], [2.756, 9.107, 22.836], [8.008, 6.442, 23.934], [4.501, 7.695, 22.351], [8.357, 0.809, 19.082], [1.006, 1.193, 23.932], [1.006, 10.22, 22.544], [1.075, 2.529, 20.294], [7.692, 3.391, 18.476], [2.78, 1.213, 20.53], [2.717, 4.087, 16.548], [1.002, 2.444, 22.348], [2.607, 6.353, 20.365], [1.242, 3.626, 18.604], [7.764, 2.419, 16.412], [8.125, 7.641, 20.183], [9.756, 10.546, 24.358], [4.5, 2.444, 22.349], [6.322, 4.907, 18.879], [1.008, 4.972, 22.545], [2.757, 10.545, 24.359], [2.817, 3.729, 20.668], [6.254, 2.487, 24.304], [0.779, 3.159, 14.759], [4.447, 7.468, 20.222], [2.759, 5.294, 24.36], [4.507, 1.193, 23.933], [9.754, 2.487, 24.304], [4.507, 4.971, 22.545], [6.254, 7.737, 24.306], [9.757, 3.858, 22.832], [6.453, 1.031, 16.743], [8.007, 1.194, 23.931], [4.506, 10.22, 22.545], [8.348, 8.794, 18.461], [1.798, 0.368, 17.214], [6.256, 9.108, 22.834], [4.519, 2.208, 20.211], [8.002, 2.447, 22.348], [4.576, 6.012, 18.803], [9.908, 10.41, 18.218], [9.758, 5.296, 24.358], [1.871, 6.508, 17.901], [8.007, 4.973, 22.542], [3.804, 8.434, 18.273], [1.357, 7.594, 11.442], [6.362, 10.191, 18.646], [6.226, 0.882, 12.325], [1.217, 10.634, 14.649], [9.777, 1.881, 17.034], [9.753, 8.798, 20.813], [7.389, 7.945, 13.053], [6.592, 6.293, 20.302], [4.519, 3.509, 18.6], [8.279, 9.996, 12.243], [8.222, 1.948, 14.56], [9.308, 7.176, 16.966], [10.254, 1.528, 13.667], [7.254, 6.156, 17.624], [10.223, 9.422, 16.452], [6.196, 1.159, 20.345], [10.35, 5.366, 13.891], [3.867, 6.437, 16.272], [4.456, 2.209, 16.539], [6.288, 5.978, 15.532]]}, "notes_on_the_results": {"known_limit": "Where our DFT code holds a lanthanide's 4f shell in the core, it uses pslibrary's PAW files with an added f projector. That projector was set by agreement with VASP, so a repeat in VASP isn't wholly independent. "}, "run_times": ["melt and quench of 2 cells with the learned potential PET-MAD, 64 runs (164 atoms): 2,072 to 5,028 s each on 4 vCPUs (AMD EPYC, Intel Xeon).", "r²SCAN relaxation in our DFT code, 128 runs (164 atoms): 156 to 1,005 s each on 16 vCPUs (AMD EPYC, Intel Xeon).", "HSE06 single point in our DFT code, 4 runs (164 atoms): 430 to 716 s each on 16 vCPUs (AMD EPYC, Intel Xeon)."]}